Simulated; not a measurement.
{"formula": "CoNi5", "space_group": "P-6m2", "property": "plasma frequency and Fermi velocity", "method": {"name": "r²SCAN", "program": "The DFT code and BoltzTraP2 26.3.1", "known_error": "In our tests on 28 metals, its plasma frequencies missed the measured ones by 13% in the median and were mostly too high, most of all in the magnets Fe and FeSn, at 1.7 and 2.6 times the measured."}, "notes": ["BoltzTraP2 interpolated the bands from 300 irreducible k-points. The sums over the Fermi surface are at 300 K, without spin–orbit coupling. The plasma frequency is Drude's, unscreened. All electrons are taken to have one mean free path λ, which isn't calculated. Correlations that make electrons heavier are left out.", "These are the figures of the magnetic order that is given, and can change much with that order.", "The remaining notes are on the crystal's structure and ground state.", "r²SCAN puts the magnetic metals Cr, Fe and Co too low in energy beside many of their compounds, so one that has been made can seem unstable, most of all where that element is among its competing phases.", "r²SCAN can give a metal moments that are too large, or that the real one lacks, and can choose the wrong order."], "caution": "The crystal's structure or ground state is in some doubt; see the notes after the results.", "structure": {"cell": {"a": 2.456, "c": 12.135}, "sites": [["Co", "1a", 0, 0, 0], ["Ni", "1d", "1/3", "2/3", 0.5], ["Ni", "2g", 0, 0, 0.3328], ["Ni", "2h", "1/3", "2/3", 0.1653]], "relaxed_in": "r²SCAN", "starting_structure": "a calculated one from the Alexandria database"}, "values": {"plasma_frequency_eV": 6.94, "rms_fermi_velocity_1e5_m_per_s": 4.04, "resistivity_times_mean_free_path_1e-16_ohm_m2": 5.4, "lowest_plasma_frequency_eV": 6.18, "highest_plasma_frequency_eV": 7.29, "resistivity_times_mean_free_path_along_best_axis_1e-16_ohm_m2": 4.51, "resistivity_times_mean_free_path_along_worst_axis_1e-16_ohm_m2": 8.93, "spin_polarisation_of_current_percent": 42}, "ground_state": {"method": "r²SCAN", "program": "dft", "energy_above_hull_meV_per_atom": 34, "magnetic_order": "ferromagnetic"}, "notes_on_the_results": {"notes": ["The plasma frequency is 7.29 eV in the ab plane and 6.18 along c, with a root mean square of 6.94.", "The resistivity times λ is 4.51 × 10⁻¹⁶ Ω m² in the ab plane and 8.93 along c, with a harmonic mean of 5.40.", "The mean plasma frequency is 5.84 eV for the majority spin and 3.75 eV for the minority spin, which add in squares. In these sums the two spins have 0.14 and 1.06 states per eV and atom, with root-mean-square velocities of 9.91 and 2.32 × 10⁵ m/s. With one relaxation time, the current's spin polarisation is 42%, in favour of the majority spin.", "The remaining notes are on the crystal's structure and ground state.", "Another structure of this formula, one from Alexandria in space group P4/mmm, lies 28 meV per atom below the crystal."]}, "run_times": {"this_property": ["r²SCAN single point with band energies (6 atoms, 1,600 k-points, bands at 120 k-points, spin-polarised): 49 s on 4 vCPUs (AMD EPYC).", "r²SCAN single point with band energies, 2 runs (6 atoms, 1,600 k-points, spin-polarised): 17 s (bands at 300 k-points) and 20 s (bands at 320 k-points) on 16 vCPUs (AMD EPYC).", "BoltzTraP2, band interpolation and Boltzmann transport, 2 runs (6 atoms, 20 bands): 37 s (300 irreducible k-points) and 38 s (120 irreducible k-points) on 4 vCPUs (AMD EPYC).", "Together these used 18 vCPU-minutes."]}}